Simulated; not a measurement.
{"formula": "ZrCuAuAl", "space_group": "P6_3mc", "property": "electric field gradients and quadrupole couplings", "method": {"name": "r²SCAN", "program": "dft", "known_error": "These runs use's own PAW data, which differ from the ground state's."}, "notes": ["The gradients are for atoms at rest. Vzz is the tensor's principal value of largest size. A coupling is the size of eQVzz/h, for the isotope's tabulated quadrupole moment Q (Stone, IAEA, INDC(NDS)-0833, 2021).", "Spin–orbit coupling is left out, which can move the gradients at and beside Au. In our tests it moved some heavy elements' by next to nothing, and Bi's in Bi₂Se₃ by over half."], "caution": "Some of these results are doubtful; see the notes after them.", "values": {"sites": {"Zr": {"Vzz_1e21_V_per_m2": -3.65, "asymmetry": 0.0, "isotope": "91Zr", "quadrupole_coupling_size_MHz": 15.5, "highest_NQR_line_MHz": 4.66}, "Cu": {"Vzz_1e21_V_per_m2": 0.66, "asymmetry": 0.0, "isotope": "63Cu", "quadrupole_coupling_size_MHz": 3.54, "highest_NQR_line_MHz": 1.77}, "Au": {"Vzz_1e21_V_per_m2": -0.72, "asymmetry": 0.0, "Vzz_axis": "along c (along its bonds to Cu and Zr)", "isotope": "197Au", "quadrupole_coupling_size_MHz": 9.53, "highest_NQR_line_MHz": 4.77}, "Al": {"Vzz_1e21_V_per_m2": 2.15, "asymmetry": 0.0, "isotope": "27Al", "quadrupole_coupling_size_MHz": 7.62, "highest_NQR_line_MHz": 2.29}}}, "structure": {"cell": {"a": 4.319, "c": 8.372}, "sites": [["Zr", "2b", "1/3", "2/3", 0], ["Cu", "2b", "1/3", "2/3", 0.3379], ["Au", "2b", "1/3", "2/3", 0.661], ["Al", "2a", 0, 0, 0.2668]], "relaxed_in": "r²SCAN", "starting_structure": "a calculated one from the Open Quantum Materials Database"}, "ground_state": {"method": "r²SCAN", "program": "dft", "energy_above_hull_meV_per_atom": 23, "magnetic_order": "none"}, "notes_on_the_results": {"notes": ["By Löwdin's projections in the DFT code, Au's d orbitals hold 9.51 electrons, and dxy + dx²−y² − (dxz + dyz)/2 − dz² is +0.01, with z along the axis of Vzz. These counts move charge from anions to cations, so they compare only between sites with like neighbours, and to about 0.03 electron. A positive imbalance makes Vzz more positive, but uneven p orbitals, which aren't counted, often outweigh it.", "The gradient at Au is less sure than the known error says. Those of linear gold(I) were 11 to 38% too small, and those of square-planar gold(III) up to 1.9 mm/s off, most of all where the measured one is near zero.", "At Zr, Cu and Al, a coarser mesh of k-points may change the gradient by up to a quarter, or by 0.04 × 10²¹ V/m² where it is small."]}, "run_times": {"this_property": ["r²SCAN single point with electric field gradients (8 atoms, 3,610 k-points): 2.1 min on 4 vCPUs (Intel Xeon).", "r²SCAN single point with electric field gradients on a coarser k-mesh as a check (8 atoms, 1,800 k-points): 2.0 min on 4 vCPUs (Intel Xeon).", "r²SCAN single point (8 atoms, 864 k-points): 34 s on 4 vCPUs (Intel Xeon).", "Together these used 19 vCPU-minutes."]}}